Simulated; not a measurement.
{"formula": "BaPdF6", "space_group": "R-3", "property": "elastic stiffness", "method": {"name": "r²SCAN, from the stresses under strains of about 1% with the atoms relaxed, at 0 K", "program": "dft", "known_error": "In our tests of r²SCAN on semiconductors and insulators without moments, the bulk modulus was typically 6% from the measured one (167 crystals), and the shear modulus 4%, mostly too high (57)."}, "notes": ["The constants are the independent ones, in Voigt's notation, with x along a and y in the plane of a and b.", "The remaining notes are on the crystal's structure and ground state.", "In our tests on compounds of Rh, Ir, Pd, Pt or Au with oxygen or a halogen, the gap in r²SCAN was typically 30 to 50% narrower than HSE06's, which may itself be too wide."], "structure": {"cell": {"a": 5.366, "c": 15.119}, "sites": [["Ba", "3a", 0, 0, 0], ["Pd", "3b", 0, 0, 0.5], ["F", "18f", 0.0118, 0.4331, 0.0921]], "relaxed_in": "r²SCAN", "starting_structure": "a calculated one from the Alexandria database"}, "values": {"bulk_modulus_GPa": null, "shear_modulus_GPa": null, "young_modulus_GPa": null, "poisson_ratio": null, "elastically_stable": false, "elastic_constants_GPa": {"C11": 36.8, "C12": 19.9, "C13": 13.9, "C33": 41.6, "C44": 12.7, "C14": -1.4, "C15": 11.3}, "density_g_per_cm3": 4.73}, "ground_state": {"method": "r²SCAN", "program": "dft", "energy_above_hull_meV_per_atom": 55, "magnetic_order": "none"}, "notes_on_the_results": {"notes": ["The crystal is mechanically unstable, and has no moduli: a strain in the proportions ε₄ = 0.8, ε₅ = 0.1, ε₆ = 1 lowers its energy. That strain's stiffness is so near zero that a small error could reverse this.", "The remaining notes are on the crystal's structure and ground state.", "The crystal lies 55 meV per atom above another structure of this formula, one built by analogy with a form of BaNiF₆, in space group R-3m."]}, "run_times": {"this_property": ["r²SCAN relaxation in a fixed cell for the elastic constants, 4 runs (8 atoms, 196 k-points, 4 steps): 9 to 14 s each on 16 vCPUs, summing to 44 s.", "r²SCAN relaxation in a fixed cell for the elastic constants (8 atoms, 196 k-points, 1 step): 8 s on 4 vCPUs (Intel Xeon).", "Together these used 12 vCPU-minutes."]}}